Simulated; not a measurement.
{"formula": "SrCN2", "space_group": "R-3m", "property": "point defect", "of": {"defect": "Ba on Sr's site"}, "method": {"name": "HSE06 supercell at one k-point, with the atoms held where r²SCAN left them after a search in PBEsol, and corrected for its size", "program": "VASP 6.6.1, with our DFT code for the band gap and the permittivities, and pydefect 0.10.1 for the correction", "known_error": "This sort of defect wasn't checked systematically, but donors' levels deeper than 0.1 eV were 0.3 eV from measured ones on average, and anion vacancies' 0.5 eV."}, "notes": ["Charges from +2 to −2 were calculated, in a supercell of 48 atoms whose images lie 9.7 Å apart. There, at one mean-value k-point, away from Γ, VASP relaxed twelve defect structures with PBEsol, and then, with r²SCAN, the best at each charge that the defect held. A relaxation stops, often at its first step in the second functional, once it is predicted to gain under 4 meV more in the first or 8 meV in the second, and that gain is counted. One that runs out of steps may have up to 50 meV left. The size correction (after Kumagai and Oba) uses a static permittivity of 6.2 to 9.5 by axis.", "An electron that might trap itself beside it wasn't sought.", "The remaining notes are on the crystal's structure and ground state.", "The gap in r²SCAN is typically 20 to 30% too narrow, by our tests."], "caution": "Some of these results are doubtful; see the notes after them.", "structure": {"cell": {"a": 3.973, "c": 15.095}, "sites": [["Sr", "3a", 0, 0, 0], ["C", "3b", 0, 0, 0.5], ["N", "6c", 0, 0, 0.4185]], "relaxed_in": "r²SCAN", "starting_structure": "a measured one from the Crystallography Open Database"}, "values": {"stable_charges": null, "transition_levels": null}, "ground_state": {"method": "r²SCAN", "program": "our DFT code", "energy_above_hull_meV_per_atom": 0, "magnetic_order": "none"}, "notes_on_the_results": {"notes": ["VASP then ran HSE06 on two of the defect's structures and on the perfect cell, with the atoms held. Those are the states that were stable in r²SCAN or might become so, and the hybrid hasn't tested any other charge. The valence-band top is the perfect cell's highest level, moved by r²SCAN's step from its k-point to the true top, and the gap of 4.4 eV is HSE06's by our DFT code.", "Its levels in HSE06 aren't settled, since the study in r²SCAN, with self-interaction taken out, traps a hole on it, and the hybrid binds it less than that study does, and by under 0.6 eV if at all, on a structure from that study.", "Counting from the valence-band top, the study from r²SCAN's energies, in the same gap, has (+1/0) at 0.33 eV. That study's energy at a charge of +1 isn't plain r²SCAN's, whose self-interaction tends to spread a carrier. The trapped hole's energy is taken from its orbital, as calculated in the same structure without that carrier. Not all of that study's levels are settled.", "These further numbers aren't settled. By HSE06's own states, at +1 and 0, (+1/0) lies 0.38 eV inside the valence band, and the charge is 0 throughout the gap.", "Another form of this crystal is 1 meV per atom lower, so this one may be unstable to a distortion that this supercell can't hold."]}, "run_times": {"this_property": ["Our DFT code, r²SCAN single point (4 atoms, 196 k-points): 4 s on 4 vCPUs (AMD EPYC).", "Our DFT code, HSE06 single point with band energies (4 atoms, 108 k-points, bands at 2 k-points): 7 s on 16 vCPUs (AMD EPYC).", "Our DFT code, r²SCAN single point with band energies (4 atoms, 320 k-points, bands at 4 k-points): 6 s on 4 vCPUs (AMD EPYC).", "Our DFT code, r²SCAN DFPT Γ-point phonons, permittivity and Born charges with their ground state (4 atoms, 196 k-points, further k-points of its own for the field's response): 16 s on 4 vCPUs (AMD EPYC).", "pydefect, finite-size charge corrections, 14 runs: 2 to 5 s each on 4 vCPUs (AMD EPYC), summing to 46 s.", "Its runs, timed or not, include those on the perfect crystal, and the semilocal search for the defect's structures."]}}